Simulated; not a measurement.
{"formula": "La2Ti2O7", "space_group": "P2_1", "property": "relaxed structure and ground state", "method": {"name": "PBEsol", "program": "VASP 6.6.1", "in_general": "The crystal is relaxed with density functional theory in VASP, a plane-wave PAW code, using PBEsol, a GGA functional, with spin. DFT starts from a learned potential's guess (PET-MAD or PET-OMat) where that lies near the starting structure, and from the starting structure too where the guess goes far. A few collinear magnetic orders are tried wherever a moment survives, and the relaxation keeps the starting symmetry unless such an order lowers it. All this is at 0 K, for perfectly ordered crystals, without zero-point energy, spin–orbit coupling, a Hubbard U or long-range dispersion forces. VASP gives the energies, forces and stresses, and our own optimiser moves the atoms and the cell, with the stress corrected for the finite cutoff."}, "values": {"volume_Å3_per_atom": 12.47, "density_g_per_cm3": 5.88, "formation_energy_eV_per_atom": -3.435, "band_gap_eV": 2.86, "least_direct_gap_eV": 2.88, "magnetic_order": "none"}, "structure": {"cell": {"a": 7.74, "b": 5.513, "c": 13.009, "beta": 98.58}, "sites": [["La", "2a", 0.1472, 0, 0.0796], ["La", "2a", 0.2269, 0.5882, 0.4032], ["La", "2a", 0.2795, 0.0949, 0.6156], ["La", "2a", 0.3504, 0.5491, 0.8882], ["Ti", "2a", 0.0315, 0.5824, 0.6185], ["Ti", "2a", 0.0764, 0.0565, 0.8217], ["Ti", "2a", 0.4176, 0.5514, 0.1743], ["Ti", "2a", 0.4727, 0.0839, 0.3797], ["O", "2a", 0.0337, 0.3248, 0.5175], ["O", "2a", 0.0289, 0.8949, 0.6853], ["O", "2a", 0.0855, 0.7937, 0.9082], ["O", "2a", 0.1069, 0.3828, 0.7265], ["O", "2a", 0.1231, 0.2767, 0.9303], ["O", "2a", 0.1742, 0.6369, 0.196], ["O", "2a", 0.2233, 0.0464, 0.3924], ["O", "2a", 0.273, 0.6595, 0.5922], ["O", "2a", 0.3274, 0.0145, 0.8082], ["O", "2a", 0.3824, 0.2764, 0.1037], ["O", "2a", 0.4043, 0.7654, 0.0604], ["O", "2a", 0.4377, 0.3997, 0.3162], ["O", "2a", 0.4756, 0.3244, 0.5195], ["O", "2a", 0.4933, 0.8892, 0.2703]], "relaxed_in": "PBEsol", "starting_structure": "a measured one from the Crystallography Open Database", "before_relaxation": {"space_group": "P2_1", "cell": {"a": 7.8, "b": 5.546, "c": 13.011, "beta": 98.6}, "sites": [["La", "2a", 0.1475, 0, 0.0836], ["La", "2a", 0.2259, 0.587, 0.4007], ["La", "2a", 0.2789, 0.0913, 0.6138], ["La", "2a", 0.3502, 0.5387, 0.8909], ["Ti", "2a", 0.032, 0.5783, 0.6191], ["Ti", "2a", 0.078, 0.0467, 0.8228], ["Ti", "2a", 0.4167, 0.5438, 0.1737], ["Ti", "2a", 0.4729, 0.0815, 0.38], ["O", "2a", 0.03, 0.3173, 0.516], ["O", "2a", 0.033, 0.8813, 0.687], ["O", "2a", 0.089, 0.7873, 0.909], ["O", "2a", 0.098, 0.3723, 0.726], ["O", "2a", 0.121, 0.2633, 0.932], ["O", "2a", 0.175, 0.6203, 0.2], ["O", "2a", 0.224, 0.0423, 0.391], ["O", "2a", 0.275, 0.6433, 0.59], ["O", "2a", 0.327, 0.0183, 0.812], ["O", "2a", 0.387, 0.2723, 0.102], ["O", "2a", 0.401, 0.7523, 0.06], ["O", "2a", 0.441, 0.3863, 0.311], ["O", "2a", 0.479, 0.3153, 0.52], ["O", "2a", 0.483, 0.8783, 0.271]]}}, "measured": ["Measured at an unlisted temperature: a = 7.800 Å, b = 5.546 Å, c = 13.011 Å and β = 98.60° (Gasperin, Acta Crystallographica B, 1975; COD 1001022). The relaxed volume is 1.4% smaller. In the measured cell, the relaxed fractional coordinates put every atom within 0.09 Å of its measured place."], "notes_on_the_results": {"notes": ["Relaxed La₂Ti₂O₇: space group P2_1, 44 atoms in the primitive cell, 12.47 Å³ per atom, 5.88 g/cm³", "Neighbours: La1 has 7 O at 2.36 to 2.50 Å. La2 has 10 O at 2.36 to 2.99 Å [2 more O at 3.30 to 3.33 Å]. La3 has 9 O at 2.42 to 2.88 Å [3 more O at 3.13 to 3.15 Å]. La4 has 8 O at 2.41 to 2.76 Å [2 more O at 3.12 to 3.16 Å]. Ti1 and Ti2 have 6 O at 1.81 to 2.22 Å [TiO₆ octahedron, uneven bonds, angles 79 to 103°]. Ti3 and Ti4 have 6 O (5 at 1.77 to 2.01 and 1 at 2.25 to 2.27 Å) [TiO₆ octahedron, uneven bonds, angles 78 to 103°]. O1 and O13 have 2 Ti (1 at 1.94 and 1 at 2.22 to 2.25 Å) and 3 La at 2.46 to 2.73 Å. O2, O6, O8 and O12 have 2 Ti at 1.93 to 2.01 Å (139 to 149° apart) and 2 La at 2.36 to 2.68 Å. O3, O5 and O11 have 1 Ti at 1.83 to 1.89 Å and 3 La at 2.41 to 2.52 Å. O4 and O14 have 2 Ti (1 at 1.81 and 1 at 2.22 to 2.27 Å) (151° apart) and 2 La at 2.64 to 2.76 Å. O7 has 2 Ti at 1.97 Å (165° apart) and 3 La (1 at 2.53, 1 at 2.88 and 1 at 2.99 Å). O9 has 2 Ti at 1.96 and 1.99 Å (163° apart) and 2 La at 2.52 and 2.76 Å. O10 has 1 Ti at 1.77 Å and 2 La at 2.36 and 2.41 Å. The shortest La–Ti distance is 3.30 Å, Ti–Ti 3.69 Å and La–La 3.85 Å.", "Formation energy: −3.435 eV per atom, from double hcp La (space group P6_3/mmc), ω-Ti (space group P6/mmm; PBEsol puts this form 14 meV per atom lower than hcp Ti) and O₂ molecules.", "Magnetism: no moments survive from a start with parallel spins.", "Band gap (PBEsol): 2.86 eV, indirect, from a point near k = (0, 0.17, 0) to Γ. At their nearest, the two edges' k-points lie 0.19 Å⁻¹ apart. The least direct gap is 2.88 eV, at Γ. Here k is in the reciprocal axes of the conventional cell."]}, "run_times": {"this_calculation": ["The learned potential PET-MAD, first guess at the structure, which DFT may not use (44 atoms): 22 s on 4 vCPUs (AMD EPYC).", "VASP, PBEsol single point, 2 runs (44 atoms): 7.5 min (12 k-points, spin-polarised, light settings) and 26 min (48 k-points) on 32 vCPUs (Intel Xeon).", "The learned potential PET-OMat, finite-difference Hessian to precondition DFT's relaxation (44 atoms): 40 s on 4 vCPUs (AMD EPYC).", "VASP, PBEsol relaxation (44 atoms, 12 k-points, 5 steps): 34 min on 32 vCPUs (AMD EPYC).", "VASP, PBEsol single point with band energies (44 atoms, 18 k-points, bands at 87 k-points): 76 min on 32 vCPUs (Intel Xeon).", "Together these used 77 vCPU-hours."]}}